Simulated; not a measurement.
{"material": "amorphous Al₄₁Si₂₆Ca₂₄B₉ oxide", "family": "silicate glasses and oxynitrides", "design": {"base": "Al", "second": "B", "second_percent": 9, "third": "Si", "third_percent": 26, "fourth": "Ca", "fourth_percent": 24, "nitrogen": 0}, "nominal_atomic_percent": {"Al": 16.33, "B": 3.59, "Ca": 9.56, "O": 60.16, "Si": 10.36}, "method": "One cell of this glass, which learned potentials quenched from the melt and DFT then relaxed. One cell's values scatter about the glass's. Springs kept the hot anions from pairing. So fast a quench leaves more disorder than a real glass has, and the composition may really crystallise or unmix. VASP then calculated the cells in r²SCAN+rVV10 at one k-point, without spin. A cell counts as relaxed if no force is over 0.15 eV/Å. A learned potential proposes how the ions follow a strain or a field, and directions in which it slides are pinned. That can leave one cell's modulus a fifth too high. The moduli are Voigt's averages, an upper bound. Neighbours are counted within 1.32 times the cation's usual distance to its three nearest anions, and their means are over the cations. The mean bond length averages each kind of bond's median. The formation energy is from the elements' crystals and molecules, whose runs had their own cutoff and k-meshes, with no correction. The electrons' responses are plain r²SCAN's. The spectrum is of independent electrons on a finer mesh, with the empty bands raised by HSE06's shift. Tauc's line is fitted where α is 30,000 to 200,000 per cm, and no gap is given where it ends well below the cells' lowest transitions. The index is at 633 nm, from ε∞ in a finite field, with that spectrum's dispersion.", "check_against_measurements": {"summary": "Against measurements on dense films and bulk glasses of oxides and oxynitrides, this method's mean error, and its root-mean-square error in a change, were: density 1% low and 5% (45 cases); Young's modulus 18% low and 21% (29 cases); index 1% high and 3% (34 cases); dielectric constant κ 3% low and 37% (76 cases); Tauc gap 13% low and 23% (31 cases, and 1 with no value). Over amorphous materials of all sorts, they were 1% high and 2% for 50 bond lengths, and 1% high and 13% for 53 coordination numbers. No formation energy or thermal conductivity was compared.", "properties": {"density": {"bar": "met", "least_change_taken_as_resolved": "12%"}, "Young's modulus": {"bar": "missed, with an error in a change of 21% (23% among films), against a bar of 11% and 64% for predicting no change", "least_change_taken_as_resolved": "26%"}, "refractive index": {"bar": "missed, with an error in a change of 4.1% among films, against a bar of 3.5% and 19% for predicting no change", "least_change_taken_as_resolved": "7%"}, "dielectric constant κ": {"bar": "missed, with an error in a change of 37% (45% among films), against a bar of 15% and 90% for predicting no change", "least_change_taken_as_resolved": "57%"}, "Tauc gap": {"bar": "missed, with an error in a change of 23%, against a bar of 9% and 39% for predicting no change", "least_change_taken_as_resolved": "26%"}, "mean bond length": {"bar": "missed, with an error in a change of 2.7% among films, against a bar of 2% and 22% for predicting no change", "least_change_taken_as_resolved": "4%"}, "mean coordination number": {"bar": "missed, with an error in a change of 13% (15% among films), against a bar of 10% and 69% for predicting no change", "least_change_taken_as_resolved": "17%"}}}, "atoms_in_the_cell": {"Al": 16, "B": 4, "Ca": 9, "O": 59, "Si": 10}, "density_g_per_cm3": 2.724, "youngs_modulus_gpa": 76.895, "mean_coordination": 4.41, "mean_bond_length_angstrom": 1.925, "formation_energy_ev_per_atom": -3.138, "static_dielectric_constant": 7.108, "refractive_index": 1.61, "tauc_gap_ev": 6.408, "bulk_modulus_gpa": 62.766, "shear_modulus_gpa": 29.671, "electronic_dielectric_constant": 2.556, "hse06_gap_between_levels_at_gamma_ev": 5.662, "failures": [], "structure_from_the_learned_potential": {"cubic_cell_side_angstrom": 10.818, "positions_angstrom": {"Al": [[3.775, 5.135, 1.214], [7.038, 6.621, 5.312], [10.069, 6.756, 3.933], [6.732, 0.667, 4.827], [8.983, 1.345, 6.583], [4.036, 1.763, 5.786], [4.625, 10.005, 0.953], [5.292, 7.211, 7.804], [0.98, 1.445, 5.046], [1.343, 9.335, 3.794], [10.088, 6.893, 9.252], [6.092, 0.905, 9.775], [10.8, 9.228, 8.978], [8.364, 4.295, 7.038], [10.514, 3.872, 4.989], [2.692, 3.877, 3.974]], "B": [[8.603, 3.103, 1.356], [6.92, 9.792, 2.296], [8.859, 5.714, 1.734], [4.588, 9.824, 8.416]], "Ca": [[5.07, 1.905, 2.442], [9.331, 8.966, 6.027], [1.867, 6.919, 5.35], [0.741, 4.911, 0.887], [4.913, 9.021, 4.714], [10.1, 0.095, 1.983], [2.602, 7.369, 9.43], [3.373, 3.451, 9.535], [7.683, 8.96, 10.577]], "O": [[1.646, 3.02, 0.127], [3.202, 9.284, 0.097], [5.183, 0.455, 5.631], [8.65, 7.078, 4.93], [9.85, 10.102, 10.209], [5.755, 10.121, 9.046], [8.92, 3.878, 4.201], [6.002, 9.088, 1.486], [7.228, 2.859, 1.039], [8.634, 6.825, 10.275], [2.308, 1.049, 6.275], [7.14, 4.824, 5.696], [2.65, 4.701, 2.465], [3.752, 2.481, 4.206], [5.757, 2.615, 9.52], [9.072, 4.445, 1.197], [3.419, 10.674, 2.115], [1.27, 9.93, 8.001], [6.052, 7.044, 3.908], [1.107, 6.626, 7.401], [0.67, 0.115, 4.026], [10.281, 1.84, 9.919], [1.869, 1.545, 8.883], [6.696, 4.926, 10.344], [3.148, 4.999, 5.307], [4.176, 8.561, 8.08], [1.189, 3.054, 4.347], [4.209, 5.773, 7.641], [9.971, 6.358, 2.192], [4.976, 6.277, 1.661], [6.728, 2.332, 4.302], [9.543, 0.3, 7.888], [7.997, 5.548, 8.135], [7.644, 6.331, 1.884], [6.175, 7.647, 6.397], [1.296, 0.418, 0.434], [10.349, 2.065, 5.779], [3.784, 0.092, 8.127], [0.303, 5.49, 4.513], [6.357, 10.491, 3.372], [9.636, 8.209, 8.11], [1.159, 9.246, 2.022], [2.798, 8.774, 4.541], [2.847, 5.505, 10.617], [5.285, 0.704, 0.477], [10.768, 5.237, 9.228], [8.199, 9.767, 1.942], [9.395, 2.151, 1.761], [6.389, 4.558, 3.218], [6.274, 7.225, 9.253], [4.733, 3.652, 0.796], [7.795, 0.711, 9.924], [0.548, 7.881, 9.972], [0.12, 8.223, 4.417], [2.003, 4.244, 7.64], [8.021, 2.641, 7.156], [10.203, 4.504, 6.771], [8.187, 0.13, 5.575], [4.164, 3.118, 6.948]], "Si": [[1.035, 1.73, 10.3], [9.302, 0.626, 9.453], [7.395, 6.094, 9.51], [7.328, 3.824, 4.343], [6.221, 6.095, 2.614], [3.458, 4.569, 6.828], [0.603, 5.143, 7.739], [6.162, 3.51, 10.816], [2.214, 10.081, 1.162], [2.224, 0.372, 7.803]]}}, "structure_relaxed_by_dft": {"cubic_cell_side_angstrom": 10.79, "positions_angstrom": {"Al": [[3.759, 5.128, 1.205], [7.022, 6.603, 5.306], [10.054, 6.743, 3.932], [6.718, 0.65, 4.812], [8.962, 1.338, 6.569], [4.025, 1.752, 5.764], [4.609, 9.973, 0.941], [5.285, 7.194, 7.791], [0.978, 1.449, 5.02], [1.344, 9.313, 3.78], [10.06, 6.871, 9.245], [6.071, 0.906, 9.729], [10.772, 9.21, 8.966], [8.334, 4.281, 7.027], [10.484, 3.866, 4.971], [2.684, 3.876, 3.952]], "B": [[8.59, 3.086, 1.354], [6.907, 9.743, 2.288], [8.837, 5.699, 1.73], [4.582, 9.8, 8.377]], "Ca": [[5.071, 1.894, 2.438], [9.298, 8.931, 6.036], [1.879, 6.912, 5.337], [0.756, 4.941, 0.885], [4.901, 8.995, 4.701], [10.069, 0.071, 1.983], [2.588, 7.35, 9.381], [3.36, 3.451, 9.513], [7.664, 8.948, 10.538]], "O": [[1.638, 3.034, 0.143], [3.19, 9.261, 0.074], [5.166, 0.441, 5.611], [8.636, 7.045, 4.929], [9.833, 10.093, 10.197], [5.758, 10.094, 8.994], [8.895, 3.883, 4.171], [5.984, 9.053, 1.466], [7.209, 2.852, 1.041], [8.615, 6.799, 10.276], [2.297, 1.058, 6.254], [7.114, 4.806, 5.687], [2.627, 4.713, 2.452], [3.746, 2.479, 4.186], [5.732, 2.616, 9.486], [9.062, 4.429, 1.189], [3.406, 10.639, 2.107], [1.268, 9.908, 7.984], [6.038, 7.033, 3.905], [1.108, 6.612, 7.385], [0.678, 0.119, 3.999], [10.248, 1.864, 9.885], [1.864, 1.555, 8.868], [6.659, 4.925, 10.334], [3.153, 4.989, 5.286], [4.159, 8.538, 8.043], [1.185, 3.053, 4.327], [4.211, 5.753, 7.632], [9.947, 6.347, 2.196], [4.949, 6.275, 1.657], [6.717, 2.315, 4.291], [9.529, 0.292, 7.871], [7.975, 5.537, 8.122], [7.618, 6.306, 1.883], [6.174, 7.636, 6.393], [1.287, 0.424, 0.436], [10.317, 2.061, 5.756], [3.779, 0.104, 8.104], [0.316, 5.483, 4.518], [6.342, 10.453, 3.36], [9.595, 8.188, 8.117], [1.157, 9.194, 2.01], [2.797, 8.752, 4.523], [2.847, 5.495, 10.569], [5.27, 0.699, 0.462], [10.738, 5.217, 9.206], [8.189, 9.703, 1.941], [9.373, 2.123, 1.756], [6.349, 4.542, 3.212], [6.26, 7.223, 9.244], [4.71, 3.639, 0.803], [7.77, 0.72, 9.897], [0.549, 7.86, 9.959], [0.119, 8.214, 4.419], [2.0, 4.226, 7.612], [7.999, 2.624, 7.159], [10.166, 4.488, 6.752], [8.168, 0.119, 5.568], [4.162, 3.097, 6.93]], "Si": [[1.025, 1.744, 10.285], [9.278, 0.64, 9.434], [7.375, 6.08, 9.501], [7.303, 3.813, 4.327], [6.194, 6.082, 2.609], [3.461, 4.552, 6.807], [0.599, 5.123, 7.712], [6.139, 3.499, 0.003], [2.201, 10.047, 1.15], [2.218, 0.386, 7.784]]}}, "run_times": ["melt and quench on the learned potential PET-MAD-S 1.6 (with VASP's single points, to correct its pressure), 6 runs (98 to 103 atoms): 5,513 to 8,868 s each on 4 vCPUs (AMD EPYC).", "r²SCAN+rVV10 relaxation in VASP, 6 runs (98 to 103 atoms): 244 to 681 s each on 16 vCPUs (AMD EPYC, Intel Xeon).", "r²SCAN response to a field in VASP, 4 runs (98 to 103 atoms): 1,260 to 1,904 s each on 16 vCPUs (AMD EPYC).", "r²SCAN+rVV10 force constants in VASP, 4 runs (98 to 103 atoms): 522 to 1,172 s each on 16 vCPUs (AMD EPYC, Intel Xeon).", "r²SCAN+rVV10 elastic constants in VASP, 6 runs (98 to 103 atoms): 703 to 1,214 s each on 16 vCPUs (AMD EPYC, Intel Xeon).", "HSE06 levels in VASP, 4 runs (98 to 103 atoms): 114 to 200 s each on 16 vCPUs (AMD EPYC).", "r²SCAN optical spectrum in VASP, 4 runs (98 to 103 atoms): 439 to 670 s each on 16 vCPUs (AMD EPYC)."]}